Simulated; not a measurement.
{"formula": "NaCl", "space_group": "Fm-3m", "property": "elastic stiffness", "method": {"name": "r²SCAN, from the stresses under strains of about 1% with the atoms relaxed, at 0 K", "program": "dft", "known_error": "In our tests of r²SCAN on semiconductors and insulators without moments, the bulk modulus was typically 6% from the measured one (167 crystals), and the shear modulus 4%, mostly too high (57)."}, "notes": ["The constants are the independent ones, in Voigt's notation.", "The first three moduli are a polycrystal's, as Hill's means of Reuss's and Voigt's bounds, and they give the sound speeds and the Debye temperature. The hydrostatic bulk modulus is a single crystal's, in the limit of zero pressure. The minimum conductivity is Cahill's estimate of what vibrations alone would carry in the same solid fully disordered, at high temperature, and isn't the crystal's.", "An elastically stable crystal can still have unstable vibrations.", "The remaining notes are on the crystal's structure and ground state.", "The gap of a halide in r²SCAN is typically 25 to 35% too narrow, by our tests."], "values": {"bulk_modulus_GPa": 27.5, "shear_modulus_GPa": 17.1, "young_modulus_GPa": 42.5, "poisson_ratio": 0.24, "elastically_stable": true, "elastic_constants_GPa": {"C11": 59.3, "C12": 11.6, "C44": 13.7}, "density_g_per_cm3": 2.2, "hydrostatic_bulk_modulus_GPa": 27.5, "bulk_modulus_bounds_GPa": [27.5, 27.5], "shear_modulus_bounds_GPa": [16.4, 17.8], "universal_anisotropy_index": 0.4, "bulk_over_shear_modulus": 1.61, "young_moduli_along_x_y_z_GPa": [55.5, 55.5, 55.5], "linear_compressibilities_along_x_y_z_per_TPa": [12.1, 12.1, 12.1], "longitudinal_sound_speed_km_per_s": 4.78, "transverse_sound_speed_km_per_s": 2.79, "mean_sound_speed_km_per_s": 3.09, "debye_temperature_K": 328, "minimum_lattice_thermal_conductivity_W_per_m_K": 0.73}, "measured": ["The measured bulk modulus is 26.6 GPa, at 4.2 K (quoted by Doll and Stoll, arXiv:cond-mat/9707218, 1997).", "The measured isotropic shear modulus is 14.6 GPa (quoted by Toher et al., arXiv:1611.05714, 2016).", "The measured isotropic Poisson's ratio is 0.255 (quoted by Toher et al., arXiv:1611.05714, 2016).", "The measured hardness is 0.178 GPa (Combes et al., Journal of the Optical Society of America, 1951).", "The measured longitudinal speed of sound is 4.56 km/s, from the elastic constants, on a single crystal (quoted by Kieffer, Reviews of Geophysics and Space Physics, 1979).", "The measured transverse speed of sound is 2.61 km/s, from the elastic constants, on a single crystal (quoted by Kieffer, Reviews of Geophysics and Space Physics, 1979).", "The measured Debye temperature is 321 K, from elastic constants at 4.2 K (Lewis et al., Physical Review, 1967).", "The measured elastic constants are C₁₁ = 57.3 GPa, C₁₂ = 11.2 GPa and C₄₄ = 13.3 GPa, at 4.2 K, on a single crystal (quoted by Wang et al., RSC Advances, 2016).", "Crystals usually soften as they warm, so a modulus that is measured at room temperature tends to lie below the true one at 0 K.", "A hardness depends on the load, and on the sample's defects and grain size.", "Measured: C11 48.7 GPa (single crystal, 300 K).", "Measured: C11 48.5 GPa (rocksalt).", "Measured: C11 49.47 GPa (cubic, single crystal, 298 K).", "Measured: C12 12.9 GPa (cubic, 298 K).", "Measured: C12 12.4 GPa (single crystal, 298 K, adiabatic).", "Measured: C12 12.3 GPa (adiabatic).", "Measured: C44 12.8 GPa (B1 rocksalt, 300 K, earlier experiment).", "Measured: C44 12.6 GPa (rock-salt, single crystal, 293 K).", "Measured: C44 12.6 GPa (rocksalt, single crystal, adiabatic).", "Measured: Debye temperature 281 K (298 K, calorimetric, room temperature fit).", "Measured: Debye temperature 281 K (rock salt).", "Measured: Debye temperature 300 K (calorimetric).", "Measured: Poisson's ratio 0.256 (300 K, isotropic, derived from measured elastic moduli).", "Measured: Poisson's ratio 0.256 (rock salt, 300 K, Hill average from single-crystal constants, ultrasonic pulse).", "Measured: Poisson's ratio 0.26 (rocksalt).", "Measured: Young's modulus 39 GPa (rock salt, approximate value).", "Measured: Young's modulus 40.8 GPa.", "Measured: Young's modulus 40 GPa (rock salt).", "Measured: bulk modulus 24 GPa (300 K).", "Measured: bulk modulus 25 GPa (cubic, polycrystal, 293 K).", "Measured: bulk modulus 24.7 GPa (halite, adiabatic).", "Measured: density 2.2 g/cm³ (rocksalt, 298 K).", "Measured: density 2.16 g/cm³ (face-centred cubic).", "Measured: longitudinal speed of sound 4.55 km/s (halite, isotropic polycrystalline average).", "Measured: longitudinal speed of sound 4.5 km/s (halite, isotropic polycrystal average).", "Measured: shear modulus 14.7 GPa.", "Measured: shear modulus 14.7 GPa (polycrystal, 98% dense).", "Measured: shear modulus 14.8 GPa (treated as isotropic solid).", "Measured: transverse speed of sound 2.65 km/s (halite).", "Measured: transverse speed of sound 2.71 km/s (rock salt, 293 K).", "Measured: transverse speed of sound 2.61 km/s (300 K, isotropic average from single-crystal constants)."], "structure": {"cell": {"a": 5.608}, "sites": [["Na", "4a", 0, 0, 0], ["Cl", "4b", 0.5, 0.5, 0.5]], "relaxed_in": "r²SCAN", "starting_structure": "a measured one from the Crystallography Open Database"}, "ground_state": {"method": "r²SCAN", "program": "dft", "energy_above_hull_meV_per_atom": 0, "magnetic_order": "none"}, "run_times": {"this_property": ["r²SCAN relaxation in a fixed cell for the elastic constants, 2 runs (2 atoms, 432 k-points, 1 step): 5 s each on 4 vCPUs (AMD EPYC)."]}}